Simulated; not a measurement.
{"formula": "La2RhCu2", "space_group": "C2/m", "property": "electric field gradients and quadrupole couplings", "method": {"name": "r²SCAN", "program": "dft", "known_error": "In our tests on 74 crystals, 83 quadrupole couplings of various elements lay typically 10% from the measured ones, and within 25% four times in five, though small ones can be far off."}, "notes": ["The gradients are for atoms at rest. Vzz is the tensor's principal value of largest size. A coupling is the size of eQVzz/h, for the isotope's tabulated quadrupole moment Q (Stone, IAEA, INDC(NDS)-0833, 2021). A site's number counts its element's sites in the structure's order."], "caution": "Some of these results are doubtful; see the notes after them.", "structure": {"cell": {"a": 10.76, "b": 4.06, "c": 11.637, "beta": 116.83}, "sites": [["La", "4i", 0.0624, 0, 0.3609], ["La", "4i", 0.2037, 0, 0.1193], ["Rh", "4i", 0.2736, 0, 0.6925], ["Cu", "4i", 0.3791, 0, 0.4199], ["Cu", "4i", 0.4872, 0, 0.106]], "relaxed_in": "r²SCAN", "starting_structure": "a calculated one from the Alexandria database"}, "values": {"sites": {"La1": {"Vzz_1e21_V_per_m2": -3.92, "asymmetry": 0.08, "isotope": "139La", "quadrupole_coupling_size_MHz": 19.5, "highest_NQR_line_MHz": 4.18}, "La2": {"Vzz_1e21_V_per_m2": 3.78, "asymmetry": 0.82, "isotope": "139La", "quadrupole_coupling_size_MHz": 18.8, "highest_NQR_line_MHz": 3.74}, "Rh": {"Vzz_1e21_V_per_m2": -12.3, "asymmetry": 0.65}, "Cu1": {"Vzz_1e21_V_per_m2": 7.13, "asymmetry": 0.31, "Vzz_axis": "at 89° to its shortest bond (to Cu)", "isotope": "63Cu", "quadrupole_coupling_size_MHz": 37.9, "highest_NQR_line_MHz": 19.3}, "Cu2": {"Vzz_1e21_V_per_m2": -5.51, "asymmetry": 0.2, "Vzz_axis": "at 27° to its shortest bond (to Rh)", "isotope": "63Cu", "quadrupole_coupling_size_MHz": 29.3, "highest_NQR_line_MHz": 14.8}}}, "ground_state": {"method": "r²SCAN", "program": "dft", "energy_above_hull_meV_per_atom": 53, "magnetic_order": "none"}, "notes_on_the_results": {"notes": ["By Löwdin's projections, Cu1's d orbitals hold 9.72 electrons, and dxy + dx²−y² − (dxz + dyz)/2 − dz² is 0.00, with z along the axis of Vzz; Cu2's d orbitals hold 9.71 electrons, and dxy + dx²−y² − (dxz + dyz)/2 − dz² is +0.01, with z along the axis of Vzz. These counts move charge from anions to cations, so they compare only between sites with like neighbours, and to about 0.03 electron. A positive imbalance makes Vzz more positive, but uneven p orbitals, which aren't counted, often outweigh it.", "At La1, La2 and Rh, a coarser mesh of k-points may change the gradient by up to a quarter, or by 0.04 × 10²¹ V/m² where it is small.", "Where the asymmetry is near 1, Vzz's sign and axis say little."]}, "run_times": {"this_property": ["r²SCAN single point with electric field gradients, 2 runs (10 atoms): 34 s (972 k-points) and 80 s (1,920 k-points) on 16 vCPUs (AMD EPYC).", "r²SCAN single point (10 atoms, 450 k-points): 27 s on 16 vCPUs (AMD EPYC).", "Together these used 38 vCPU-minutes."]}}